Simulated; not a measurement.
{"series": "Capture at the (+3/+2) level of F_i in 4H-SiC, alone and with a neighbouring defect", "what_changes": "the neighbour", "about": "These values are gathered from the members' own records, and the series may have further members that aren't given here. A pair of members is compared in the methods that have both. The methods disagree on it if two put it in opposite orders, each by more than any stated margin, and it's otherwise too close to tell if one is within that margin. Signs are counted likewise. A percentage is null where the mean size is within the margin. Agreement between methods doesn't show that they're right.", "quantities": [{"quantity": "the level above the valence band, in eV", "methods_and_checks": ["DFT, in supercells of 120 to 224 sites, with the screened hybrid HSE06, r²SCAN with 1/ε∞ of exact exchange (DD-r²SCAN), the middle-range hybrid HISS and plain r²SCAN. Each has its own band edges and its own curves, along the line between the two charges' minima. A small v is a vacancy. HSE06's levels passed their lab check, missing 55 measured ones, mostly in Si, Ge and GaN, by 0.13 eV on average (10% of the gap), while HISS's and r²SCAN's failed it. HSE06's differences within a host missed by 0.14 eV, nearly their own mean size, its only three in oxides were about 0.4 eV too shallow, and no gate oxide or silicon nitride was checked."], "members": [{"member": "C_i–F_i", "note": "+2 is never the stable charge. Its own record has further notes.", "HSE06": 1.08, "DD-r²SCAN": 1.15, "HISS": 1.35, "r²SCAN": 0.66}, {"member": "Si_C–F_i", "note": "It lies on the quasi-cubic site of C. +2 is never the stable charge.", "HSE06": 1.03, "DD-r²SCAN": 1.08, "HISS": 1.31, "r²SCAN": 0.56}, {"member": "S_C–F_i", "note": "It lies on the quasi-cubic site of C. +2 is never the stable charge. Its own record has further notes."}]}, {"quantity": "the mean of the two charges' relaxation energies, in eV"}, {"quantity": "the classical barrier to capturing an electron, in eV, where the level is in the gap and the curves give one under 2.5", "methods_and_checks": ["DFT, in supercells of 120 to 224 sites, with the screened hybrid HSE06, r²SCAN with 1/ε∞ of exact exchange (DD-r²SCAN), the middle-range hybrid HISS and plain r²SCAN. Each has its own band edges and its own curves, along the line between the two charges' minima. A small v is a vacancy. These missed their lab check: half of 16 in HSE06 were 0.12 to 2.3 eV where the measured activation energy is under 0.09, so a high one doesn't show that the real capture is slow."], "members": [{"member": "C_i–F_i", "note": "+2 is never the stable charge. Its own record has further notes. HSE06's is 0.4 to 1.0, by where the extension begins. HISS's rests on an extended curve. In HSE06 the range of the electron's barrier includes an extension from a point at which two orbitals seem to mix, which tends to be too high."}, {"member": "Si_C–F_i", "note": "It lies on the quasi-cubic site of C. +2 is never the stable charge. HSE06's is 0.1 to 0.2, by where the extension begins. r²SCAN's rests on an extended curve."}, {"member": "S_C–F_i", "note": "It lies on the quasi-cubic site of C. +2 is never the stable charge. Its own record has further notes. HSE06's, DD-r²SCAN's, HISS's and r²SCAN's rest on an extended curve.", "HSE06": 0.0, "HISS": 0.0}]}, {"quantity": "the classical barrier to capturing a hole, in eV, where the level is in the gap and the curves give one under 2.5", "methods_and_checks": ["DFT, in supercells of 120 to 224 sites, with the screened hybrid HSE06, r²SCAN with 1/ε∞ of exact exchange (DD-r²SCAN), the middle-range hybrid HISS and plain r²SCAN. Each has its own band edges and its own curves, along the line between the two charges' minima. A small v is a vacancy. These missed their lab check: half of 16 in HSE06 were 0.12 to 2.3 eV where the measured activation energy is under 0.09, so a high one doesn't show that the real capture is slow."], "members": [{"member": "C_i–F_i", "note": "+2 is never the stable charge. Its own record has further notes.", "r²SCAN": 0.0}, {"member": "Si_C–F_i", "note": "It lies on the quasi-cubic site of C. +2 is never the stable charge.", "HSE06": 0.08, "DD-r²SCAN": 0.07, "HISS": 0.06}, {"member": "S_C–F_i", "note": "It lies on the quasi-cubic site of C. +2 is never the stable charge. Its own record has further notes."}]}]}